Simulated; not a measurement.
{"material": "amorphous SiO₂/largely crystalline HfO₂ with an oxide layer of 50% Ba and 50% Ta", "family": "dipole layers between amorphous silica and largely crystalline hafnia", "design": {"dopant": "Ta", "codopant": "Ba", "share": 50}, "added_cations_1e14_per_cm2": {"Ba": 3.63, "Ta": 3.63}, "method": "Learned potentials made this structure. NEP89 quenched the two films, and PET-MAD relaxed them, and then, with every mass set to 25 u, melted the middle of the stack at 5000 K, held it at 3200 K for 4.5 ps, cooled it to 1400 K in 9 ps and then to 100 K, and relaxed it. r²SCAN at 500 eV (PAW, Γ point, dipole correction) then relaxed it for up to 12 steps, towards 0.12 eV/Å. Atoms tagged 0 stayed where the potentials put them, and those tagged 2 moved as one body. The undoped stacks' and crystalline oxides' values were calculated beforehand in the DFT code, with the same PAW files. A threshold shift is the vacuum step of a blank, which is the same stack with a layer of HfO₂, less this stack's.", "check_against_measurements": "This method missed its check: for six elements, differences between mean shifts were 0.32 V off, where 0.25 was allowed and predicting no change gives 0.44. That supports a large change's direction, and not its size. The other quantities are unchecked. No measured shift was compared for Ba.", "limits": "There is no silicon channel, gate metal or fixed charge, and the layer was put at the interface by hand. The potentials have no explicit long-range electrostatics. PET-MAD's energies favour large dipoles more than r²SCAN's do, so it probably exaggerates differences between layers. The slab's free faces can set its gap. The melt's height is fixed by an assumed volume for each oxide, which the added thickness mostly repeats.", "note": "This is one small glass. Its step scatters from glass to glass by 0.6 to 1.2 V, depending on the layer, so only the mean of many is a prediction. A state's shares are as the DFT code divides it among the atoms, and another division would give other shares.", "zero_of_the_shifts": "The blank only adds HfO₂ to HfO₂, which should shift nothing, yet its vacuum step lies 0.26 ± 0.05 V from that of the stack with no layer, for an unknown cause. So the zero of these shifts is unsure by about that much, and those from the blank were mostly more negative than the measured ones.", "threshold_shift_of_all_cells_V": {"mean": -0.731, "standard_error": 0.082, "cells": 128, "mean_from_the_stack_with_no_layer": -0.466}, "r2SCAN": {"vacuum_step_hafnia_less_silica_eV": 0.592, "slab_gap_eV": 3.564, "highest_filled_state_shares": {"O": 0.95, "Si": 0.0, "Hf": 0.05, "Ba": 0.0, "Ta": 0.0}, "lowest_empty_state_shares": {"O": 0.69, "Si": 0.23, "Hf": 0.0, "Ba": 0.08, "Ta": 0.0}, "threshold_shift_V": -1.737, "largest_force_left_eV_per_angstrom": 0.088, "dopants": {"Ba": {"effective_coordination_number": 4.88, "oxygen_bond_angstrom": 2.639, "share_of_its_oxygens_on_Si": 0.56, "share_of_its_oxygens_on_Hf": 0.22}, "Ta": {"effective_coordination_number": 4.95, "oxygen_bond_angstrom": 1.929, "share_of_its_oxygens_on_Si": 0.28, "share_of_its_oxygens_on_Hf": 0.44}}, "Si_O_Si_bridges": 44, "oxygens_on_one_Si": 8, "O_O_bonds": 0}, "structure_from_the_learned_potentials": {"cell_angstrom": [10.5, 10.5, 30.0], "elements": "O O O O O O O O O Si O O Si Si O Si Si Si O O O O O O O Si O O O O O Si O O O O O O O O O O Si Si Si O Si O O O Si O O O Si Si O O Si Si Si O Si O Si Si O O Si O Si Si O Hf O O Hf Hf Hf O O Hf Hf O O O O Hf O O O O Hf Hf Hf Hf Hf O O O O Hf Hf O O O Hf O Hf O O O Hf Hf O O Hf O O Hf O Hf O O O Hf Hf O O O O O O Hf O O O O O O O O O O O O O O Ba O Ta O Ta Ba O Ta O O Ba O Ba O Ta O O O", "tags": "0110111011010100010100100010011100100001110011011111110100010000010011112111221212211112112211111122211222221222112122222212122111112212221211111111111111111111111111", "positions_angstrom": [[2.528, 2.356, 7.931], [3.506, 10.43, 15.083], [9.74, 0.244, 10.859], [9.384, 2.866, 5.658], [1.1, 1.179, 12.514], [2.701, 3.35, 12.04], [10.427, 9.101, 12.763], [5.701, 1.542, 8.316], [4.519, 1.858, 10.803], [2.427, 8.466, 9.763], [9.777, 0.232, 5.928], [2.466, 7.831, 11.22], [1.121, 2.605, 8.705], [10.205, 0.224, 12.434], [4.651, 5.591, 5.388], [5.046, 5.304, 8.542], [5.757, 1.38, 6.703], [10.187, 9.587, 9.81], [10.267, 6.33, 7.743], [6.94, 2.229, 13.328], [6.161, 8.542, 8.046], [0.676, 4.146, 8.548], [7.977, 7.926, 12.501], [8.3, 8.687, 6.376], [2.06, 7.514, 8.529], [2.782, 2.344, 6.312], [4.14, 1.831, 13.513], [6.246, 7.569, 5.603], [6.214, 5.723, 7.51], [9.722, 8.159, 10.464], [1.319, 9.678, 9.711], [9.502, 4.915, 11.634], [2.756, 3.814, 5.624], [6.211, 10.37, 6.229], [7.0, 2.515, 10.626], [10.495, 1.789, 7.863], [9.468, 9.701, 8.382], [2.093, 6.323, 6.219], [4.251, 1.66, 6.09], [3.933, 9.072, 9.443], [1.257, 2.183, 10.22], [6.132, 8.635, 10.768], [6.706, 8.83, 6.549], [8.045, 3.649, 6.244], [3.719, 1.511, 15.157], [8.078, 4.395, 12.251], [3.29, 5.213, 6.207], [6.471, 10.056, 13.024], [0.125, 3.777, 12.013], [4.928, 6.616, 9.519], [4.214, 2.714, 12.186], [5.354, 3.976, 9.387], [5.269, 7.764, 13.142], [9.97, 6.319, 12.336], [1.117, 7.121, 7.258], [6.934, 3.222, 12.115], [1.428, 1.684, 5.663], [7.371, 4.934, 5.416], [9.78, 4.975, 8.51], [1.245, 2.63, 11.754], [6.162, 5.963, 5.905], [6.855, 2.518, 6.268], [9.676, 9.382, 6.811], [8.59, 4.231, 7.684], [10.389, 1.69, 6.232], [5.339, 8.225, 9.414], [3.717, 4.89, 7.737], [0.492, 8.458, 6.566], [6.473, 8.558, 12.401], [9.31, 5.15, 10.05], [5.656, 2.415, 9.692], [9.529, 7.889, 12.06], [3.564, 9.112, 24.612], [3.596, 4.307, 19.176], [8.906, 3.126, 18.969], [7.555, 0.915, 18.395], [1.815, 2.712, 24.182], [1.816, 7.96, 24.179], [0.123, 4.268, 19.221], [7.067, 6.671, 24.548], [3.662, 2.811, 20.619], [3.564, 5.296, 23.081], [5.315, 7.96, 24.18], [3.574, 8.052, 20.928], [8.806, 5.658, 18.939], [1.951, 0.29, 19.056], [7.107, 5.585, 20.95], [0.068, 0.047, 23.081], [7.038, 3.822, 17.152], [1.86, 3.064, 18.87], [0.063, 3.862, 24.605], [5.314, 9.427, 22.792], [1.861, 1.76, 20.435], [5.368, 1.644, 20.44], [5.312, 6.874, 20.48], [0.34, 9.45, 19.125], [7.138, 4.309, 19.228], [5.08, 8.243, 18.871], [0.066, 6.673, 24.548], [3.566, 1.422, 24.554], [1.816, 4.176, 22.79], [6.841, 9.48, 19.093], [3.54, 9.483, 19.519], [8.817, 9.431, 22.788], [1.817, 1.449, 22.6], [8.818, 6.702, 22.594], [8.815, 2.71, 24.175], [0.066, 9.114, 24.606], [8.756, 1.724, 20.425], [7.062, 3.86, 24.601], [5.312, 1.448, 22.594], [7.066, 1.421, 24.545], [8.823, 6.997, 20.434], [1.845, 6.884, 20.498], [5.315, 6.699, 22.596], [1.865, 5.531, 19.059], [5.313, 2.71, 24.175], [8.814, 4.179, 22.787], [8.821, 1.451, 22.592], [0.064, 5.296, 23.08], [1.818, 6.698, 22.596], [7.065, 0.044, 23.079], [10.343, 0.294, 20.651], [3.565, 3.863, 24.607], [10.486, 9.541, 17.155], [7.064, 5.296, 23.08], [3.565, 0.045, 23.085], [0.049, 5.532, 20.921], [9.192, 0.956, 13.362], [7.094, 0.278, 20.881], [3.593, 5.521, 20.923], [3.598, 0.327, 21.028], [1.818, 9.424, 22.788], [8.816, 7.963, 24.176], [7.053, 2.874, 20.735], [3.565, 6.671, 24.552], [0.065, 1.421, 24.552], [5.313, 4.177, 22.785], [5.111, 0.227, 18.932], [7.066, 9.112, 24.605], [5.466, 2.845, 18.746], [0.108, 2.812, 20.721], [5.375, 5.458, 19.04], [0.123, 8.024, 20.621], [1.999, 8.261, 18.897], [7.023, 8.059, 20.566], [8.51, 9.589, 15.044], [2.04, 5.235, 14.706], [3.348, 5.994, 12.654], [6.238, 0.294, 15.803], [2.047, 4.124, 16.145], [8.001, 1.985, 15.748], [7.523, 0.624, 14.443], [4.926, 8.48, 16.046], [7.056, 8.69, 17.213], [8.898, 8.648, 16.646], [4.793, 2.221, 16.135], [0.382, 4.273, 17.008], [8.822, 4.547, 15.534], [2.35, 2.384, 15.397], [3.536, 9.93, 12.523], [8.868, 8.668, 18.906], [6.51, 1.979, 17.079], [5.357, 3.888, 12.225], [9.218, 6.992, 16.059], [3.502, 4.641, 17.118]]}, "structure_after_r2SCAN": {"cell_angstrom": [10.5, 10.5, 30.0], "elements": "O O O O O O O O O Si O O Si Si O Si Si Si O O O O O O O Si O O O O O Si O O O O O O O O O O Si Si Si O Si O O O Si O O O Si Si O O Si Si Si O Si O Si Si O O Si O Si Si O Hf O O Hf Hf Hf O O Hf Hf O O O O Hf O O O O Hf Hf Hf Hf Hf O O O O Hf Hf O O O Hf O Hf O O O Hf Hf O O Hf O O Hf O Hf O O O Hf Hf O O O O O O Hf O O O O O O O O O O O O O O Ba O Ta O Ta Ba O Ta O O Ba O Ba O Ta O O O", "tags": "0110111011010100010100100010011100100001110011011111110100010000010011112111221212211112112211111122211222221222112122222212122111112212221211111111111111111111111111", "positions_angstrom": [[2.528, 2.356, 7.931], [3.545, 10.379, 14.991], [9.765, 0.242, 10.833], [9.384, 2.866, 5.658], [1.161, 1.16, 12.476], [2.736, 3.348, 11.992], [10.459, 9.108, 12.724], [5.701, 1.542, 8.316], [4.56, 1.852, 10.784], [2.437, 8.493, 9.742], [9.777, 0.232, 5.928], [2.48, 7.876, 11.202], [1.121, 2.605, 8.705], [10.25, 0.23, 12.406], [4.651, 5.591, 5.388], [5.046, 5.304, 8.542], [5.757, 1.38, 6.703], [10.222, 9.592, 9.795], [10.267, 6.33, 7.743], [6.944, 2.215, 13.256], [6.161, 8.542, 8.046], [0.676, 4.146, 8.548], [8.024, 7.888, 12.414], [8.3, 8.687, 6.376], [2.06, 7.514, 8.529], [2.782, 2.344, 6.312], [4.17, 1.82, 13.467], [6.246, 7.569, 5.603], [6.214, 5.723, 7.51], [9.807, 8.145, 10.426], [1.346, 9.713, 9.643], [9.531, 4.913, 11.622], [2.756, 3.814, 5.624], [6.211, 10.37, 6.229], [7.045, 2.552, 10.576], [10.495, 1.789, 7.863], [9.468, 9.701, 8.382], [2.093, 6.323, 6.219], [4.251, 1.66, 6.09], [3.942, 9.082, 9.399], [1.271, 2.182, 10.208], [6.152, 8.609, 10.727], [6.706, 8.83, 6.549], [8.045, 3.649, 6.244], [3.728, 1.463, 15.096], [8.099, 4.412, 12.235], [3.29, 5.213, 6.207], [6.515, 10.04, 12.922], [0.144, 3.764, 11.978], [4.906, 6.616, 9.501], [4.246, 2.716, 12.161], [5.354, 3.975, 9.369], [5.343, 7.724, 13.102], [10.034, 6.313, 12.296], [1.117, 7.121, 7.258], [6.959, 3.238, 12.08], [1.428, 1.684, 5.663], [7.371, 4.934, 5.416], [9.78, 4.975, 8.51], [1.278, 2.624, 11.747], [6.162, 5.963, 5.905], [6.855, 2.518, 6.268], [9.676, 9.382, 6.811], [8.59, 4.231, 7.684], [10.389, 1.69, 6.232], [5.332, 8.219, 9.403], [3.717, 4.89, 7.737], [0.492, 8.458, 6.566], [6.526, 8.531, 12.35], [9.304, 5.149, 10.039], [5.681, 2.42, 9.686], [9.587, 7.882, 12.023], [3.701, 9.095, 24.376], [3.732, 4.303, 18.968], [9.026, 3.127, 18.758], [7.706, 0.91, 18.222], [1.952, 2.694, 23.946], [1.952, 7.943, 23.944], [0.239, 4.266, 19.014], [7.204, 6.654, 24.312], [3.771, 2.804, 20.396], [3.701, 5.279, 22.845], [5.452, 7.942, 23.944], [3.71, 8.052, 20.693], [8.932, 5.656, 18.706], [2.094, 0.284, 18.82], [7.242, 5.576, 20.714], [0.206, 0.03, 22.845], [7.095, 3.788, 16.97], [1.994, 3.05, 18.594], [0.2, 3.845, 24.369], [5.451, 9.41, 22.556], [1.984, 1.754, 20.192], [5.488, 1.624, 20.242], [5.452, 6.865, 20.263], [0.494, 9.444, 18.875], [7.27, 4.302, 19.029], [5.233, 8.249, 18.666], [0.203, 6.655, 24.312], [3.703, 1.405, 24.318], [1.953, 4.159, 22.554], [6.994, 9.458, 18.882], [3.681, 9.481, 19.291], [8.954, 9.414, 22.552], [1.954, 1.432, 22.364], [8.955, 6.684, 22.358], [8.952, 2.692, 23.939], [0.203, 9.097, 24.37], [8.882, 1.709, 20.196], [7.199, 3.843, 24.365], [5.449, 1.43, 22.358], [7.203, 1.404, 24.309], [8.971, 6.98, 20.218], [1.984, 6.882, 20.268], [5.452, 6.682, 22.36], [1.99, 5.522, 18.833], [5.45, 2.693, 23.939], [8.951, 4.162, 22.551], [8.958, 1.434, 22.356], [0.202, 5.278, 22.844], [1.955, 6.681, 22.361], [7.202, 0.027, 22.843], [10.472, 0.288, 20.388], [3.702, 3.846, 24.372], [10.628, 9.522, 16.905], [7.201, 5.279, 22.844], [3.702, 0.028, 22.85], [0.174, 5.536, 20.686], [9.251, 1.03, 13.29], [7.21, 0.255, 20.653], [3.731, 5.52, 20.684], [3.752, 0.318, 20.781], [1.955, 9.407, 22.552], [8.953, 7.945, 23.94], [7.179, 2.854, 20.518], [3.702, 6.654, 24.316], [0.202, 1.404, 24.316], [5.45, 4.16, 22.55], [5.262, 0.245, 18.656], [7.203, 9.095, 24.369], [5.574, 2.844, 18.575], [0.25, 2.806, 20.488], [5.506, 5.456, 18.815], [0.266, 8.026, 20.368], [2.155, 8.254, 18.657], [7.176, 8.045, 20.341], [8.587, 9.574, 14.87], [2.104, 5.087, 14.542], [3.404, 5.998, 12.606], [6.293, 0.262, 15.7], [2.121, 4.064, 16.051], [8.065, 1.945, 15.635], [7.583, 0.611, 14.358], [4.996, 8.424, 15.946], [7.183, 8.656, 16.997], [9.034, 8.6, 16.457], [4.8, 2.155, 16.069], [0.434, 4.294, 16.841], [8.883, 4.503, 15.408], [2.344, 2.307, 15.306], [3.63, 9.922, 12.494], [9.013, 8.636, 18.651], [6.554, 1.928, 16.976], [5.382, 3.902, 12.182], [9.358, 6.972, 15.798], [3.628, 4.646, 16.908]]}, "run_times": ["melt and quench of 2 cells with the learned potential PET-MAD, 64 runs (166 atoms): 1,967 to 9,373 s each on 4 vCPUs (AMD EPYC, Intel Xeon).", "r²SCAN relaxation, 128 runs (166 atoms): 128 to 1,095 s each on 16 vCPUs (AMD EPYC, Intel Xeon).", "HSE06 single point, 4 runs (166 atoms): 546 to 1,048 s each on 16 vCPUs (AMD EPYC, Intel Xeon)."]}